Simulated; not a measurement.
{"formula": "V2MoCo", "space_group": "P4/mmm", "property": "magnetocrystalline anisotropy and orbital moments", "method": {"name": "r²SCAN with spin–orbit coupling, in the projected form, by second variation, summed by tetrahedra", "program": "dft", "known_error": "On 20 ferromagnetic metals in our tests, given their measured structures and orders, it had the measured easy direction for 16 and the anisotropy constant within a factor of two for 10, but another order can reverse its sign. r²SCAN has no unique form for spins that can tilt. On 60 random magnets with small cells, in the DFT code but with smearing, older PAW data and coarser k-meshes, the spin–orbit part in its multicollinear form, which we trust less, differed from the projected form's by a median of 21%, and had the other sign for 6. In the projected form, second variation came within 10% of self-consistent runs for 56 of the 58 of those that had both."}, "notes": ["The anisotropy field is 2K/M, the magnetic hardness is √(K/μ₀M²), and the bound on the energy product is for a coercivity as large as that field.", "The anisotropy is for 0 K, and includes the dipolar energy. We haven't tested the orbital moments against measurements.", "The remaining notes are on the crystal's structure and ground state.", "r²SCAN puts the magnetic metals Cr, Fe and Co too low in energy beside many of their compounds, so one that has been made can seem unstable, most of all where that element is among its competing phases.", "r²SCAN can give a metal moments that are too large, or that the real one lacks, and can choose the wrong order."], "structure": {"cell": {"a": 4.18, "c": 3.012}, "sites": [["V", "2e", 0, 0.5, 0.5], ["Mo", "1a", 0, 0, 0], ["Co", "1c", 0.5, 0.5, 0]], "relaxed_in": "r²SCAN", "starting_structure": "a calculated one from the Alexandria database"}, "values": {"anisotropy_constant_MJ_per_m3": 0.054, "anisotropy_energy_meV_per_magnetic_atom": 0.018, "easy_axis": "c", "direction_is_clear_of_the_k_point_error": true, "anisotropy_field_T": 0.48, "magnetic_hardness_parameter": 0.92, "bound_on_the_energy_product_kJ_per_m3": 16, "spin_magnetisation_T": 0.28, "orbital_moments_μB": {"spins along c": {"V": 0.012, "Co": 0.052}, "spins along a": {"V": 0.01, "Co": 0.052}}}, "ground_state": {"method": "r²SCAN", "program": "dft", "energy_above_hull_meV_per_atom": 40, "magnetic_order": "ferromagnetic"}, "notes_on_the_results": {"notes": ["Spin–orbit coupling is added to the collinear state by second variation. In r²SCAN the spin moments within atomic spheres are Mo −0.06, Co 1.48 μB.", "The easy axis is c. Spins at right angles to it, along a, cost 0.0176 meV per magnetic atom more, so K = 0.054 MJ/m³, to within about 0.025 from the k-points and how they are summed.", "In meV per magnetic atom, the energy along a less that along c is made of +0.0079 from spin–orbit coupling in second variation with smearing, +0.0010 from removing the smearing and +0.0087 from the dipolar fields between the atoms (without a sample's shape). Half the change in each element's spin–orbit energy is V −0.0041, Mo +0.0044, Co +0.0070. That splits what two elements cause together equally between them, and would add up to the first part if second order were exact.", "Orbital moments are means over a site's atoms, projected on orthogonalised (Löwdin) atomic orbitals, in second variation, and positive where parallel to the atom's spin.", "The dipolar part is summed over the spin density of the run without spin–orbit coupling. It leaves out each atom's field on itself, taking an atom to be all the points that lie nearest to it. With touching spheres as the atoms, it would be +0.0084 meV per magnetic atom, in place of +0.0087.", "In its projected form, r²SCAN sees the spin density only along the direction that is being tested, so a tilt of the spins away from that direction has no exchange field.", "The finest k-mesh has 5,488 points. The directions' energies are summed on it by tetrahedra, which have no smearing but converge more slowly with the k-mesh. The density, the spin and orbital moments and the elements' shares have a Gaussian smearing of 0.1 eV. The PAW data and the cutoff, of 561 eV, are the defaults of the DFT code."]}, "run_times": {"this_property": ["r²SCAN single point (4 atoms, 686 k-points, spin-polarised): 14 s on 4 vCPUs (Intel Xeon).", "NumPy and SciPy, dipolar sum over the spin density: 2 s on 4 vCPUs (Intel Xeon).", "r²SCAN single point with force-theorem magnetic anisotropy, continued from the converged state (4 atoms, 686 k-points, 5,488-point k-mesh for the non-self-consistent bands, spin-polarised): 80 s on 4 vCPUs (Intel Xeon).", "Together these used 6.4 vCPU-minutes."]}}